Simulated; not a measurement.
{"formula": "Au5Al2Sn2", "space_group": "P-1", "property": "electric field gradients and quadrupole couplings", "method": {"name": "r²SCAN", "program": "dft", "known_error": "These runs use's own PAW data, which differ from the ground state's."}, "notes": ["The gradients are for atoms at rest. Vzz is the tensor's principal value of largest size. A coupling is the size of eQVzz/h, for the isotope's tabulated quadrupole moment Q (Stone, IAEA, INDC(NDS)-0833, 2021). A site's number counts its element's sites in the structure's order.", "Spin–orbit coupling is left out, which can move the gradients at and beside Au and Sn. In our tests it moved some heavy elements' by next to nothing, and Bi's in Bi₂Se₃ by over half."], "caution": "Some of these results are doubtful; see the notes after them.", "values": {"sites": {"Au1": {"Vzz_1e21_V_per_m2": -21.1, "asymmetry": 0.83, "Vzz_axis": "at 44° to its shortest bond (to Al)", "isotope": "197Au", "quadrupole_coupling_size_MHz": 279, "highest_NQR_line_MHz": 155}, "Au2": {"Vzz_1e21_V_per_m2": 17.5, "asymmetry": 0.5, "Vzz_axis": "at 87° to its shortest bond (to Al)", "isotope": "197Au", "quadrupole_coupling_size_MHz": 232, "highest_NQR_line_MHz": 121}, "Au3": {"Vzz_1e21_V_per_m2": -9.34, "asymmetry": 0.66, "Vzz_axis": "towards a neighbouring Au", "isotope": "197Au", "quadrupole_coupling_size_MHz": 123, "highest_NQR_line_MHz": 66.0}, "Al": {"Vzz_1e21_V_per_m2": 1.99, "asymmetry": 0.58, "isotope": "27Al", "quadrupole_coupling_size_MHz": 7.04, "highest_NQR_line_MHz": 2.0}, "Sn": {"Vzz_1e21_V_per_m2": -7.97, "asymmetry": 0.78}}}, "structure": {"cell": {"a": 4.359, "b": 6.875, "c": 6.795, "alpha": 77.19, "beta": 77.33, "gamma": 75.13}, "sites": [["Au", "1a", 0, 0, 0], ["Au", "2i", 0.1428, 0.4686, 0.2989], ["Au", "2i", 0.4161, 0.0362, 0.2949], ["Al", "2i", 0.0292, 0.1705, 0.6024], ["Sn", "2i", 0.3736, 0.32, 0.9189]], "relaxed_in": "r²SCAN", "starting_structure": "a calculated one from the Alexandria database"}, "ground_state": {"method": "r²SCAN", "program": "dft", "energy_above_hull_meV_per_atom": 79, "magnetic_order": "none"}, "notes_on_the_results": {"notes": ["By Löwdin's projections in the DFT code, Au1's d orbitals hold 9.67 electrons, and dxy + dx²−y² − (dxz + dyz)/2 − dz² is +0.03, with z along the axis of Vzz; Au2's d orbitals hold 9.64 electrons, and dxy + dx²−y² − (dxz + dyz)/2 − dz² is −0.08, with z along the axis of Vzz; Au3's d orbitals hold 9.62 electrons, and dxy + dx²−y² − (dxz + dyz)/2 − dz² is +0.05, with z along the axis of Vzz. These counts move charge from anions to cations, so they compare only between sites with like neighbours, and to about 0.03 electron. A positive imbalance makes Vzz more positive, but uneven p orbitals, which aren't counted, often outweigh it.", "The gradient at Au1, Au2 and Au3 is less sure than the known error says. Those of linear gold(I) were 11 to 38% too small, and those of square-planar gold(III) up to 1.9 mm/s off, most of all where the measured one is near zero.", "At Al and Sn, a coarser mesh of k-points may change the gradient by up to a quarter, or by 0.04 × 10²¹ V/m² where it is small.", "Where the asymmetry is near 1, Vzz's sign and axis say little."]}, "run_times": {"this_property": ["r²SCAN single point with electric field gradients (9 atoms, 2,280 k-points): 2.6 min on 16 vCPUs (Intel Xeon).", "r²SCAN single point with electric field gradients on a coarser k-mesh as a check (9 atoms, 1,200 k-points): 48 s on 16 vCPUs (Intel Xeon).", "r²SCAN single point (9 atoms, 540 k-points): 24 s on 16 vCPUs (AMD EPYC).", "Together these used 62 vCPU-minutes."]}}